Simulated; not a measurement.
{"formula": "Y2Pd4InSn", "space_group": "P-3m1", "property": "orbital make-up of the electronic states", "method": {"name": "r²SCAN, with Löwdin's projections of the states", "program": "our DFT code", "known_error": "In our tests on 61 crystals, our DFT code and VASP agreed within 0.05 eV on a centre and 1 point on a share nine times in ten, but another choice of orbitals often changes a share by 10 to 60% of itself, and typically moves a centre by 0.1 eV, or by 0.3 for an early metal's d and 0.7 for a metal's p."}, "notes": ["Our DFT code projects the states on free atoms' orbitals, made orthogonal by Löwdin's method, and our own script averages over energy, so counts and shares are approximate.", "A shell's centre is the mean energy of the middle 80% of its filled states, over all its element's atoms, and its marks are the means around their 10% and 90% points. Its count includes its share of the bonds, so a formally empty shell has one too.", "Energies are from the Fermi level, and states are counted down to −12 eV, or −17 for Y 4d, In 5s, In 5p, Sn 5s and Sn 5p. A shell may have gaps between its marks, so its centre is a mean and needn't be a level. Weight in a distant band can pull a mark far out, and the centre too.", "Densities of states are of both spins, and are converged to about 5%, except beside narrow peaks and in dips. Those at the Fermi level are averaged over about 0.1 eV, so beside a steep edge they take in its tail.", "The rest of the states lies in shells that aren't named, such as most elements' outer s, or in no orbital, as between the atoms. Most metals' empty p shells aren't projected on, so their neighbours' counts and shares take in part of that weight.", "The d shell of Y is wide enough to take in part of the neighbours' states, so its weight in the filled states and at the Fermi level can be too high.", "These states are calculated without spin–orbit coupling, which would split In 5p and Sn 5p."], "structure": {"cell": {"a": 4.567, "c": 8.93}, "sites": [["Y", "2d", "1/3", "2/3", 0.2498], ["Pd", "2d", "1/3", "2/3", 0.5861], ["Pd", "2d", "1/3", "2/3", 0.9162], ["In", "1a", 0, 0, 0], ["Sn", "1b", 0, 0, 0.5]], "relaxed_in": "r²SCAN", "starting_structure": "a calculated one from the Open Quantum Materials Database"}, "values": {"filled_shells": {"Y 4d": {"electrons_per_atom": 1.9, "centre_eV": -2.5, "lower_mark_eV": -5.7, "upper_mark_eV": -0.3}, "Pd 4d": {"electrons_per_atom": 9.3, "centre_eV": -3.23, "lower_mark_eV": -4.4, "upper_mark_eV": -2.0}, "In 5s": {"electrons_per_atom": 1.2, "centre_eV": -6.02, "lower_mark_eV": -7.5, "upper_mark_eV": -1.6}, "In 5p": {"electrons_per_atom": 2.2, "centre_eV": -2.75, "lower_mark_eV": -4.8, "upper_mark_eV": -0.3}, "Sn 5s": {"electrons_per_atom": 1.4, "centre_eV": -7.9, "lower_mark_eV": -9.0, "upper_mark_eV": -2.3}, "Sn 5p": {"electrons_per_atom": 2.9, "centre_eV": -3.0, "lower_mark_eV": -5.2, "upper_mark_eV": -0.4}}, "states_at_the_fermi_level_per_eV_per_atom": 0.56, "mean_states_per_eV_per_atom_in_ranges_from_the_fermi_level": {"−1.5 to 0 eV": 0.47, "−0.3 to 0 eV": 0.55, "0 to 0.3 eV": 0.51, "0 to 1.5 eV": 0.49}, "shares_at_the_fermi_level_percent": {"Y 4d": 30, "In 5p": 21, "Pd 4d": 17, "Sn 5p": 16, "In 5s": 1, "Sn 5s": 1, "the rest": 15}, "states_at_the_fermi_level_per_eV_per_atom_of_its_element": {"Y 4d": 0.67, "Pd 4d": 0.19, "In 5s": 0.043, "In 5p": 0.94, "Sn 5s": 0.033, "Sn 5p": 0.7}}, "ground_state": {"method": "r²SCAN", "program": "our DFT code", "energy_above_hull_meV_per_atom": 1, "magnetic_order": "none"}, "notes_on_the_results": {"notes": ["Within 1.5 eV of the Fermi level the density of states, per eV and atom and averaged over about 0.1 eV, is highest (0.58) at −0.05 eV. Within 1.5 eV of the Fermi level it is lowest (0.32) at the upper end of that range."]}, "run_times": {"this_property": ["Our DFT code, r²SCAN single point with density of states (8 atoms, 324 k-points, 2,312-point k-mesh for the density of states): 16 s on 16 vCPUs (AMD EPYC)."]}}